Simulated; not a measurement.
{"formula": "CaYZnIn", "space_group": "F-43m", "property": "optical response and colour of a metal", "method": {"name": "r²SCAN", "program": "dft", "known_error": "In our tests on 21 metals, its reflectance near 633 nm missed the measured one by 4 percentage points in the median, but by 19 to 28 in copper, TiN and AuAl₂, and in an earlier test by 38 in VN."}, "notes": ["The spectrum is that of independent particles, without local fields or spin–orbit coupling. The free electrons' damping isn't calculated, but taken as 0.1 eV. The transitions between bands are smeared by 0.1 eV, and their lifetimes, which would smooth peaks and dips, are left out.", "A reflectance is a flat surface's at normal incidence, and the colour is that of its mirror reflection in daylight. They and ε are means over polarisations. The film is free-standing and has that mean ε, and the sunlight is AM1.5G. The sphere is far smaller than the wavelength, and a value for a range is a mean over photon energy.", "The lowest plasmon is taken as the first energy at which ε₁ rises through zero with an ε₂ under 2, or under 5 if that zero is sharp. The strongest peak of energy loss can lie far higher. Over 8 eV ε₁ often grazes zero, so the plasmon can be many eV wide, and another zero could have counted. Its energy hasn't been tested against measurement."], "structure": {"cell": {"a": 7.412}, "sites": [["Ca", "4a", 0, 0, 0], ["Y", "4b", 0.5, 0.5, 0.5], ["Zn", "4c", 0.25, 0.25, 0.25], ["In", "4d", 0.75, 0.75, 0.75]], "relaxed_in": "r²SCAN", "starting_structure": "a calculated one from the Alexandria database"}, "values": {"unscreened_plasma_energy_of_free_electrons_eV": 4.0, "lowest_plasmon_eV": 11.95, "interband_onset_eV": null, "reflectance_percent": {"450 nm": 61, "550 nm": 56, "633 nm": 51, "650 nm": 50}, "permittivity_at_633_nm": {"ε1": 5.1, "ε2": 21}, "interband_ε2": {"0.5 eV": 77, "0.75 eV": 56, "1 eV": 18, "1.25 eV": 9.0, "1.5 eV": 8.2, "2 eV": 21, "3 eV": 12, "5 eV": 6.5}, "colour_CIELAB": {"L*": 79, "a*": -2, "b*": -4, "C*": 5}, "sunlight_absorbed_by_an_opaque_piece_percent": 41, "daylight_through_a_10_nm_film_percent": 20, "absorption_of_a_small_sphere_in_water_um2_per_um3": {"400 to 700 nm": 14, "700 to 1350 nm": 8.8}, "mean_interband_ε2_from_800_to_2500_nm": 33}, "ground_state": {"method": "r²SCAN", "program": "dft", "energy_above_hull_meV_per_atom": 50, "magnetic_order": "none"}, "notes_on_the_results": {"notes": ["The mean ε₁ first rises through zero at 0.46 eV, but with an ε₂ of 72 that is too damped to count as a plasmon. The lowest zero that is sharp, or has little loss, is the plasmon at 11.95 eV.", "Up to 8 eV, the mean ε₂ of the transitions between bands has local peaks of 99 at 0.6 eV, 22 at 2.2 eV, 6.6 at 5.0 eV and 4.6 at 6.2 eV. It is already over 1 at 0.3 eV, the lowest energy that is looked at, so no onset is given. A clear window, in which it stays under 1 just above the plasmon, is looked for only where the plasmon lies under 5 eV.", "Between 0.5 and 5 eV, a small sphere of it in water absorbs with its most prominent peak at 4.48 eV, where its cross-section for each volume is 92 μm² per μm³ and ε is −2.0 + 4.7i. The sphere's plasmon needs ε₁ near −3.5 and a small ε₂."]}, "run_times": {"this_property": ["r²SCAN single point with independent-particle optics (4 atoms, 9×9×9 k-mesh, 63 bands, k·p interpolation between the k-points): 32 s on 4 vCPUs (Intel Xeon)."]}}